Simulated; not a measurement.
{"reaction": "[In(H₂O)₆]³⁺ + C₂O₄²⁻ ⇌ [In(C₂O₄)(H₂O)₄]⁺ + 2 H₂O", "what": "Binding of C₂O₄²⁻, to give In(III) with 1 × oxalate, at a net charge of +1", "ligand": {"name": "oxalate", "as_a_neutral_molecule": "C₂H₂O₄", "SMILES_without_its_movable_protons,_and_with_its_donors_numbered": "[O-:1]C(=[O:2])C([O-:3])=[O:4]"}, "about": "An equilibrium in water at 25 °C and infinite dilution, of the sort that decides what wet etches, cleans and polishes dissolve and keep in solution. A complex here has one central atom, and is given in its lowest form found, with whatever number of bound waters that has. Ions and ligands are crossed to fill series, so many of these species would really precipitate, polymerise or react further, or form too slowly to be seen, and none of that is considered.", "series": ["Binding of C₂O₄²⁻, to give M(III) with 1 × oxalate, at a net charge of +1", "Binding of L, with a charge of −2, to give In(III) with 1 × L, at a net charge of +1", "Binding of C₂O₄²⁻, to give In(III) with n × oxalate, at a net charge of +3 − 2n"], "method": {"solvent": "There are two models of the water, both inside a continuum. The fuller one gives each solute 12 explicit outer waters, beyond any that are bound to its centre. The other has no outer waters. The continuum has no hydrogen bonds, and hydrates small or highly charged ions too weakly, so without outer waters a reaction that neutralises charge is often too favourable by many powers of ten.", "structures": "The learned potential OrbMol-v2, with a cheap continuum and corrections from DFT, searched the number of bound waters, the donors, the protons' places, the shape and the conformation. The lowest forms were then relaxed in B3LYP-D4 by PySCF, in C-PCM water with SMD's radii, with def2-SVP on H to F, def2-TZVP on heavier atoms (less the main groups' f functions), and diffuse functions on N, chalcogens and halogens. They were ranked by their free energy in ωB97M-V, the main method, less 8 kJ/mol for each bound water, which is our estimate of its gain from outer waters. The lowest was given outer waters, as were any close second and any likely form with one or two more bound waters, which may last only among outer ones. The lowest of those was then taken, by that method and the potential's vibrations, or by DFT's own where those were in doubt. It's used in every method. The model with no outer waters uses the form from which that cluster was begun, which needn't be its own lowest. Except under its clusters, a species is described below as it is with no outer waters.", "outer_waters": "The learned potential searched about 250 arrangements of the outer waters on that form, and B3LYP-D4 relaxed the whole of the likeliest cluster in which the solute keeps its protons and ligands. Its vibrations are from one-sided differences of DFT's forces, less the potential's estimate of their anharmonic error. A solute X has the chemical potential of X(H₂O)₁₂, less that of (H₂O)₁₂ at a twelfth of the liquid's concentration. One minimum so stands for the liquid's many arrangements. Bound waters may come off as it relaxes, which leaves more than 12 outer ones, and those further ones are subtracted at water's own chemical potential. The solute's conformation isn't searched again among the waters, so it may keep an inner hydrogen bond that they would really open. A free ligand, or an ion with only water's ligands, usually has the mean of two or three independent searches. Any CCSD(T) value with outer waters is ωB97M-V's, plus what CCSD(T) changes in the reaction without them, in which each proton is for this counted as H₃O⁺ less H₂O. There is none if a species has another form among the waters.", "free_energies": "All methods share the terms for nuclear motion: a rigid rotor with B3LYP-D4's unscaled harmonic vibrations, from differences of its forces, with Grimme's free-rotor entropy for modes under about 100 cm⁻¹. Small imaginary wavenumbers, which waters' nearly free turns often give, count as real. The terms include the spin's multiplicity and the symmetry number, which for a complex and its clusters is that of its donors on the nearest ideal polyhedron, halved if it's chiral and its ligand isn't. A linear complex has the whole molecule's, if that is larger. Other forms, conformers and orbital degeneracy aren't counted. Solutes are at 1 mol/L, and water is the pure liquid.", "energies": "Final energies are single points by PySCF, in the def2-TZVPD basis with density fitting, in SMD's continuum of water at 25 °C, with SMD18's radii for Br and I and at least 2 Å for each metal. Elements past Kr have def2's scalar-relativistic core potentials, and there is no other relativity, no spin–orbit coupling and no counterpoise correction. The second continuum is C-PCM, with 1.2 times the van der Waals radii (1.32 Å for H, and at least 2.4 Å for metals) and no surface tensions. The values in a vacuum are on the same structures. There most ions with two or more negative charges don't bind their last electrons, which only the basis holds in. CCSD(T) is a composite estimate of its basis limit in a vacuum, with ωB97M-V's solvation energy added: Hartree–Fock in quadruple zeta, MP2's correlation extrapolated from triple and quadruple zeta (both by PySCF), and Psi4's DLPNO-CCSD(T) less its local MP2 in triple zeta, with its normal cut-offs, but for a tight one on pairs and looser ones on triples. The bases are jun-cc-pV(n+d)Z for H, B to F and Al to Cl, cc-pwCVnZ for the d block, and aug-cc-pwCVnZ less its highest diffuse shell for the heavier p block, with core potentials from Cu on. The d block's outer cores and the heavier p block's d shells are correlated, and other cores are frozen. On 14 small reactions of ours, the local approximation was 0.014 eV (0.6% of their mean size) from canonical CCSD(T) on average, and at most 0.04 eV (3%), and bound every complex a little too weakly.", "water": "With outer waters, a water molecule's chemical potential is the step from (H₂O)₁₂ to (H₂O)₁₃, by the means of about 16 searches of each. Without them, it's that of one molecule in the continuum, at 55.34 mol/L.", "properties": "Charges, spins and Wiberg's bond orders are of ωB97M-V's orbitals in SMD, in intrinsic atomic orbitals that are built on the free atoms' Hartree–Fock orbitals. The frontier levels are that calculation's too, where the lowest empty one is often a diffuse state, and the dipole is about the centre of mass.", "tests": "Of 464 species that were searched again with twice the starts, 13 came out over 14 kJ/mol lower with outer waters, which is 2.5 powers of ten in a constant, and 13 as much higher. The largest fall was 25 kJ/mol. Of 925 searches of outer waters on ions that had several, 1 ended over 25 kJ/mol above their middle one, or the lower of two. Such a stray is left out, but wouldn't be noticed in a complex with a ligand, which nearly always has only one. In 189 reactions with no outer waters, ωB97M-V/def2-QZVPPD was 2.9 kJ/mol from the main method on average (4.2% of their free energies' mean size). In 189 reactions with no outer waters, ωB97M-V by Psi4 was 0.9 kJ/mol from the main method on average (1.3% of their free energies' mean size).", "runs": "The runs below include those on rival forms, whose warnings needn't apply to the forms that are used."}, "results": [{"model": "with 12 outer waters", "equation": "[In(H₂O)₆]³⁺ + C₂O₄²⁻ ⇌ [In(C₂O₄)(H₂O)₄]⁺ + 2 H₂O", "known_error": "Against 553 binding constants that were measured, or follow from measured constants, ωB97M-V's values with 12 outer waters were 2.5 powers of ten off on average (50% of their mean size), with a mean error of +1.8. The other methods' average misses were: PBE0-D3(BJ) 3.3, r²SCAN-D4 2.9, CCSD(T) 2.5 (on 131). Between like-charged cases that differ only in the ion or the ligand, the 2741 changes were off by 67% of their measured mean size, and 92% of the 1754 of a power of ten or more had the right sign. Within one oxidation state, the 2708 changes were off by 67% of their measured mean size, and 92% of the 1736 of a power of ten or more had the right sign. The check of ωB97M-V, whose marks were 2 powers of ten, 50% and 85%, was missed. For the 172 with a ligand that we class, like this one, as binding by two donors, the mean error was +2.3, with a standard deviation of 1.8. For the 22 with this case's charges, the mean error was +1.6, with a standard deviation of 1.7. For the 17 with this ion, the mean error was +0.4, with a standard deviation of 2.4. For the 9 with this ligand, the mean error was +1.9, with a standard deviation of 1.5.", "scatter": "Independent searches of one solute's outer waters scatter by about 6 kJ/mol, which here is a standard deviation of about 1.4 in the value.", "log₁₀ K of binding": {"ωB97M-V": 10.5, "PBE0-D3(BJ)": 11.8, "r²SCAN-D4": 11.1, "CCSD(T)": 13.5}, "agreement": "The 4 methods agree in sign, and span 3.0, or 29% of ωB97M-V's value. They share the structures and the model of the water, whose errors aren't in that spread."}, {"model": "with no outer waters", "equation": "[In(H₂O)₆]³⁺ + C₂O₄²⁻ ⇌ [In(C₂O₄)(H₂O)₄]⁺ + 2 H₂O", "known_error": "Against 553 binding constants that were measured, or follow from measured constants, ωB97M-V's values with no outer waters were 9.3 powers of ten off on average (185% of their mean size), with a mean error of +9.3. The other methods' average misses were: PBE0-D3(BJ) 10.0, r²SCAN-D4 10.1, LC-ωPBE-D3(BJ) 10.4, CCSD(T) 9.1 (on 188). Between like-charged cases that differ only in the ion or the ligand, the 2741 changes were off by 121% of their measured mean size, and 93% of the 1754 of a power of ten or more had the right sign. Within one oxidation state, the 2708 changes were off by 120% of their measured mean size, and 93% of the 1736 of a power of ten or more had the right sign. The check of ωB97M-V, whose marks were 2 powers of ten, 50% and 85%, was missed. For the 172 with a ligand that we class, like this one, as binding by two donors, the mean error was +9.8, with a standard deviation of 4.6. For the 22 with this case's charges, the mean error was +14.4, with a standard deviation of 6.3. For the 17 with this ion, the mean error was +11.2, with a standard deviation of 5.1. For the 9 with this ligand, the mean error was +8.8, with a standard deviation of 1.9.", "log₁₀ K of binding": {"ωB97M-V": 20.5, "PBE0-D3(BJ)": 20.3, "r²SCAN-D4": 20.5, "LC-ωPBE-D3(BJ)": 20.7, "CCSD(T)": 23.5}, "agreement": "The 5 methods agree in sign, and span 3.2, or 16% of ωB97M-V's value. They share the structures and the model of the water, whose errors aren't in that spread.", "in_another_continuum": {"ωB97M-V in C-PCM": 32.4}}], "free_energy's_parts_kJ_per_mol": {"ωB97M-V energy in a vacuum": -2302.2, "ωB97M-V SMD solvation": 2197.3, "B3LYP-D4 nuclear motion, with spin and symmetry": -11.9, "total with no outer waters": -116.9, "ωB97M-V change to the model with outer waters": 57.0, "total with 12 outer waters": -59.8}, "species": [{"species": "[In(H₂O)₆]³⁺", "spin": "singlet", "coordination_number": 6, "shape": "octahedral", "bonds_to_the_centre": [{"donor": "H₂O", "B3LYP-D4_lengths_Å": [2.191, 2.192, 2.193, 2.193, 2.197, 2.199], "ωB97M-V_bond_orders": [0.33, 0.33, 0.33, 0.33, 0.33, 0.33]}], "ωB97M-V_charges_e": {"In": 1.79, "H₂O, on average": 0.2}, "most_positive_proton": {"on": "O", "ωB97M-V_charge_e": 0.451, "B3LYP-D4_bond_length_Å": 0.974}, "ωB97M-V_levels_eV": {"highest filled": -13.05, "lowest empty": -0.287}, "ωB97M-V_dipole_D": 6.04, "ωB97M-V_SMD_solvation_energy_kJ_per_mol": -1974.4, "CCSD_T1_diagnostic": 0.0109, "B3LYP-D4_zero_point_energy_kJ_per_mol": 389.9, "symmetry_number": 24, "searched": {"relaxations by the learned potential": 264, "constitutions ranked by DFT": 9, "forms that DFT began to relax": 6}, "other_forms": [{"form": "[In(H₂O)₇]³⁺", "spin": "singlet", "shape": "capped trigonal prismatic", "donors": {"H₂O": 7}, "free_energy_above_it_with_no_outer_waters_kJ_per_mol": {"ωB97M-V": 15.3, "PBE0-D3(BJ)": 21.7, "r²SCAN-D4": 11.4, "LC-ωPBE-D3(BJ)": 23.9}}, {"form": "[In(H₂O)₈]³⁺", "spin": "singlet", "shape": "square antiprismatic", "donors": {"H₂O": 8}, "free_energy_above_it_with_no_outer_waters_kJ_per_mol": {"ωB97M-V": 23.5, "PBE0-D3(BJ)": 35.5, "r²SCAN-D4": 18.6, "LC-ωPBE-D3(BJ)": 40.1}}], "forms_compared_with_outer_waters": {"about": "Each is from its own search, and as DFT left it. Their free energies are by ωB97M-V and the learned potential's vibrations, and are unsure by about 10 kJ/mol. ", "forms": [{"form": "[In(H₂O)₆]³⁺", "spin": "singlet", "shape": "octahedral", "donors": {"H₂O": 6}, "free_energy_kJ_per_mol": 0}, {"form": "[In(H₂O)₈]³⁺", "spin": "singlet", "shape": "dodecahedral", "donors": {"H₂O": 8}}]}, "its_clusters_with_outer_waters": [{"hydrogen_bonds_given_to_the_outer_waters": 12, "hydrogen_bonds_taken_from_them": 3, "ωB97M-V_charge_on_them_e": 0.91, "B3LYP-D4_bonds_to_the_centre_Å": {"H₂O": [2.196, 2.199, 2.2, 2.203, 2.204, 2.215]}, "ωB97M-V_chemical_potential_less_that_with_no_outer_waters_kJ_per_mol": -68.6}, {"hydrogen_bonds_given_to_the_outer_waters": 12, "hydrogen_bonds_taken_from_them": 2, "ωB97M-V_charge_on_them_e": 0.98, "B3LYP-D4_bonds_to_the_centre_Å": {"H₂O": [2.168, 2.185, 2.198, 2.198, 2.219, 2.233]}, "ωB97M-V_chemical_potential_less_that_with_no_outer_waters_kJ_per_mol": -74.7}]}, {"species": "C₂O₄²⁻", "spin": "singlet", "ωB97M-V_most_negative_donor's_charge_e": -0.78, "ωB97M-V_levels_eV": {"highest filled": -8.676, "lowest empty": 1.176}, "ωB97M-V_dipole_D": 0.0, "ωB97M-V_SMD_solvation_energy_kJ_per_mol": -932.7, "CCSD_T1_diagnostic": 0.0196, "B3LYP-D4_zero_point_energy_kJ_per_mol": 61.3, "symmetry_number": 4, "searched": {"relaxations by the learned potential": 176, "constitutions ranked by DFT": 1, "forms that DFT began to relax": 2}, "its_clusters_with_outer_waters": [{"hydrogen_bonds_given_to_the_outer_waters": 0, "hydrogen_bonds_taken_from_them": 8, "ωB97M-V_charge_on_them_e": -0.58, "ωB97M-V_chemical_potential_less_that_with_no_outer_waters_kJ_per_mol": -24.8}, {"hydrogen_bonds_given_to_the_outer_waters": 0, "hydrogen_bonds_taken_from_them": 8, "ωB97M-V_charge_on_them_e": -0.53, "ωB97M-V_chemical_potential_less_that_with_no_outer_waters_kJ_per_mol": -19.6}, {"hydrogen_bonds_given_to_the_outer_waters": 0, "hydrogen_bonds_taken_from_them": 8, "ωB97M-V_charge_on_them_e": -0.59, "ωB97M-V_chemical_potential_less_that_with_no_outer_waters_kJ_per_mol": -25.5}]}, {"species": "[In(C₂O₄)(H₂O)₄]⁺", "spin": "singlet", "coordination_number": 6, "shape": "octahedral", "opposite_each_other": ["H₂O and H₂O", "H₂O and carboxyl O of C₂O₄", "H₂O and carboxyl O of C₂O₄"], "bonds_to_the_centre": [{"donor": "carboxyl O of C₂O₄", "B3LYP-D4_lengths_Å": [2.144, 2.147], "ωB97M-V_bond_orders": [0.38, 0.38]}, {"donor": "H₂O", "B3LYP-D4_lengths_Å": [2.201, 2.207, 2.225, 2.231], "ωB97M-V_bond_orders": [0.32, 0.31, 0.3, 0.3]}], "ωB97M-V_charges_e": {"In": 1.71, "C₂O₄": -1.47, "H₂O, on average": 0.19}, "most_positive_proton": {"on": "O", "ωB97M-V_charge_e": 0.45, "B3LYP-D4_bond_length_Å": 0.974}, "ωB97M-V_levels_eV": {"highest filled": -10.132, "lowest empty": 0.003}, "ωB97M-V_dipole_D": 32.11, "ωB97M-V_SMD_solvation_energy_kJ_per_mol": -648.2, "CCSD_T1_diagnostic": 0.0157, "B3LYP-D4_zero_point_energy_kJ_per_mol": 328.7, "symmetry_number": 2, "searched": {"relaxations by the learned potential": 660, "constitutions ranked by DFT": 69, "forms that DFT began to relax": 16}, "other_forms": [{"form": "[In(C₂O₄)(H₂O)₅]⁺", "spin": "singlet", "shape": "capped trigonal prismatic", "donors": {"carboxyl O of C₂O₄": 2, "H₂O": 5}, "free_energy_above_it_with_no_outer_waters_kJ_per_mol": {"ωB97M-V": 8.7, "PBE0-D3(BJ)": 15.0, "r²SCAN-D4": 6.4, "LC-ωPBE-D3(BJ)": 17.0}}], "B3LYP-D4_harmonic_wavenumbers_cm⁻¹": "74i 48 56 61 90 101 109 116 123 132 136 143 145 155 240 273 314 359 360 361 387 477 482 482 492 494 537 580 652 656 671 674 786 851 897 1291 1392 1576 1580 1581 1584 1692 1700 3714 3718 3722 3724 3786 3793 3795 3796", "B3LYP-D4_atoms_Å": "In 0.000 0.000 0.000; O 1.828 -0.717 -0.868; C 1.676 -1.524 -1.863; O 2.593 -2.047 -2.490; C 0.188 -1.838 -2.276; O -0.024 -2.598 -3.217; O -0.728 -1.258 -1.577; O 1.055 1.145 1.556; O -0.060 1.840 -1.250; O -1.994 0.584 0.745; O -0.076 -1.653 1.497; H -2.173 1.541 0.752; H 0.568 1.918 1.893; H -0.568 1.745 -2.075; H -0.714 -2.356 1.280; H -0.278 -1.380 2.409; H -2.213 0.258 1.636; H 1.934 1.474 1.296; H -0.405 2.637 -0.812", "forms_compared_with_outer_waters": {"about": "Each is from its own search, and as DFT left it. Their free energies are by ωB97M-V and the learned potential's vibrations, and are unsure by about 10 kJ/mol. ", "forms": [{"form": "[In(C₂O₄)(H₂O)₄]⁺", "spin": "singlet", "shape": "octahedral", "donors": {"carboxyl O of C₂O₄": 2, "H₂O": 4}, "free_energy_kJ_per_mol": 0}, {"form": "[In(C₂O₄)(H₂O)₅]⁺", "spin": "singlet", "shape": "pentagonal bipyramidal", "donors": {"carboxyl O of C₂O₄": 2, "H₂O": 5}, "free_energy_kJ_per_mol": 23}]}, "its_clusters_with_outer_waters": [{"hydrogen_bonds_given_to_the_outer_waters": 8, "hydrogen_bonds_taken_from_them": 5, "ωB97M-V_charge_on_them_e": 0.49, "B3LYP-D4_bonds_to_the_centre_Å": {"carboxyl O of C₂O₄": [2.18, 2.186], "H₂O": [2.175, 2.196, 2.201, 2.207]}, "ωB97M-V_chemical_potential_less_that_with_no_outer_waters_kJ_per_mol": -56.0}], "the_first_cluster's_B3LYP-D4_atoms_Å": "In 0.000 0.000 0.000; O 1.481 -0.944 -1.292; C 1.095 -1.981 -1.949; O 1.794 -2.639 -2.715; C -0.400 -2.399 -1.720; O -0.813 -3.455 -2.206; O -1.105 -1.587 -1.019; O 1.371 1.434 0.891; O -0.479 1.413 -1.612; O -1.710 0.798 1.131; O 0.389 -1.458 1.610; H -2.266 1.389 0.547; H 1.004 1.780 1.743; H -1.288 1.942 -1.407; H -0.294 -2.186 1.648; H 0.437 -1.060 2.534; H -2.304 0.085 1.516; H 2.300 1.091 1.058; H 0.283 2.032 -1.829; O 3.804 0.453 1.116; H 3.651 -0.522 1.238; H 4.371 0.737 1.849; O 3.516 0.876 -1.683; H 3.817 0.889 -0.752; H 2.862 0.141 -1.681; O -4.662 0.707 -1.884; H -4.433 -0.150 -1.438; H -5.593 0.868 -1.669; O -2.872 2.319 -0.712; H -3.602 1.809 -1.161; H -3.207 3.214 -0.552; O -1.543 -3.301 1.815; H -1.423 -3.990 2.485; H -1.944 -3.748 1.020; O 0.608 -0.371 4.001; H 0.316 0.556 3.836; H -0.021 -0.728 4.647; O -3.212 -1.161 2.059; H -2.648 -1.971 2.135; H -3.683 -1.066 2.900; O -0.139 2.075 3.032; H -0.906 1.803 2.482; H -0.355 2.938 3.415; O -2.768 -4.325 -0.383; H -3.421 -3.604 -0.466; H -2.125 -4.122 -1.099; O 1.672 2.832 -2.213; H 2.395 2.188 -1.990; H 1.811 3.586 -1.620; O -3.846 -1.589 -0.652; H -3.848 -1.409 0.311; H -2.887 -1.592 -0.874; O 3.095 -2.155 1.291; H 2.128 -2.030 1.410; H 3.388 -2.634 2.081"}], "run_times": ["a search by a learned potential (OrbMol-v2, with a cheap continuum), with single points by B3LYP-D4 in C-PCM water in PySCF, 3 runs (3 to 25 atoms): 18 to 179 s each on 8 vCPUs (AMD EPYC).", "relaxation of the likeliest forms by B3LYP-D4 in C-PCM water, in PySCF, 5 runs (19 to 25 atoms): 99 to 985 s each on 8 vCPUs (AMD EPYC, Intel Xeon).", "a search by a learned potential (OrbMol-v2, with a cheap continuum), with single points and forces by B3LYP-D4 in C-PCM water in PySCF (25 atoms): 411 s on 8 vCPUs (AMD EPYC).", "relaxation of the likeliest forms by B3LYP-D4 in C-PCM water, in PySCF, 2 runs (3 to 6 atoms): 17 to 27 s each on 4 vCPUs (AMD EPYC).", "vibrations by B3LYP-D4 in C-PCM water, in PySCF, 2 runs (3 to 6 atoms): 5 to 36 s each on 4 vCPUs (AMD EPYC).", "def2-TZVPD single points in PySCF, in four functionals in SMD water, and in ωB97M-V also in C-PCM and a vacuum, 14 runs (3 to 25 atoms): 11 to 995 s each on 4 vCPUs (AMD EPYC, Intel Xeon).", "vibrations by B3LYP-D4 in C-PCM water, in PySCF, 5 runs (19 to 25 atoms): 238 to 576 s each on 16 vCPUs (AMD EPYC, Intel Xeon).", "a search of outer waters by a learned potential (OrbMol-v2, with a cheap continuum), 9 runs (42 to 61 atoms): 415 to 1,360 s each on 32 vCPUs (AMD EPYC, Intel Xeon).", "relaxation with outer waters by B3LYP-D4 in C-PCM water, in PySCF, 9 runs (42 to 61 atoms): 591 to 2,362 s each on 16 vCPUs (AMD EPYC, Intel Xeon).", "def2-TZVPD single points in PySCF, in three functionals in SMD water, 5 runs (42 to 55 atoms): 539 to 1,727 s each on 16 vCPUs (AMD EPYC).", "def2-TZVPD single points in PySCF, in three functionals in SMD water, 4 runs (55 to 61 atoms): 835 to 1,025 s each on 32 vCPUs (AMD EPYC, Intel Xeon).", "vibrations with outer waters by B3LYP-D4 in C-PCM water, in PySCF, 10 runs (42 to 55 atoms): 1,340 to 2,172 s each on 32 vCPUs (AMD EPYC, Intel Xeon).", "a search by a learned potential (OrbMol-v2, with a cheap continuum), with single points by B3LYP-D4 in C-PCM water in PySCF (25 atoms): 250 s on 16 vCPUs (Intel Xeon).", "a search by a learned potential (OrbMol-v2, with a cheap continuum), with single points and forces by B3LYP-D4 in C-PCM water in PySCF, 2 runs (25 atoms): 313 to 422 s each on 16 vCPUs (AMD EPYC, Intel Xeon)."]}